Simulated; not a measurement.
{"formula": "LaRh2GaAs", "space_group": "P4/nmm", "property": "relaxed structure and formation energy", "method": {"name": "r²SCAN", "program": "dft", "known_error": "On compounds other than oxides and halides in our tests, it missed measured formation enthalpies by 0.06 eV per atom and volumes by 1.6% on average. Its competing phases and elements may have used any of our builds. Put on one zero, their energies agreed within 0.13 meV per atom in nine of ten, but about one magnetic run in fifty ended in another state."}, "notes": ["A learned potential took the relaxation's first steps, and DFT finished it. No distortion of lower symmetry was looked for, except any that an order of spins or orbitals brings, so the crystal may be unstable against one.", "The hull is built from a list of measured and predicted phases of these elements, in the same method. Most of those were relaxed by a learned potential and then loosely by DFT, which in a few left the potential's cell as it was.", "In our tests the cohesive energies of 22 transition metals missed by 0.4 eV per atom on average, and a compound carries its elements' errors in proportion.", "The states at the Fermi level are averaged over about 0.1 eV.", "A label such as Rh1 counts that element's sites, in the structure's order.", "Our list of phases has no other structure of this formula, so none was compared."], "values": {"formation_energy_eV_per_atom": -0.988, "energy_above_hull_meV_per_atom": 75, "cohesive_energy_eV_per_atom": 5.09, "band_gap_eV": 0.0, "states_at_fermi_level_per_eV_per_atom": 0.81, "unenhanced_sommerfeld_coefficient_mJ_per_K2_per_mol_of_atoms": 1.92, "density_g_per_cm3": 8.77, "volume_Å3_per_atom": 18.52, "magnetic_order": "none", "dimensions_of_bonding": 3, "is_polar": false, "nearest_neighbours_Å": {"Rh–As": 2.44, "Rh–Ga": 2.54, "La–Rh": 3.2}, "neighbours": {"La": "8 Rh (4 at 3.20 and 4 at 3.37 Å), 4 As at 3.22 Å and 4 Ga at 3.35 Å [1 more As at 4.03 Å]", "Rh1": "4 As at 2.52 Å, 4 Rh at 2.97 Å and 4 La at 3.37 Å [RhAs₄ tetrahedron]", "Rh2": "1 As at 2.44 Å, 4 Ga at 2.54 Å and 4 La at 3.20 Å", "Ga": "4 Rh at 2.54 Å, 4 Ga at 2.97 Å and 4 La at 3.35 Å [distorted cuboctahedron]", "As": "5 Rh (1 at 2.44 and 4 at 2.52 Å) and 4 La at 3.22 Å"}, "lowest_mixture_of_other_formulas": [{"formula": "LaRh3As2", "space_group": "C2/m", "share_of_atoms": 0.3, "formation_energy_eV_per_atom": -0.96, "structure_is_from": "Alexandria"}, {"formula": "LaRh3Ga2", "space_group": "P6/mmm", "share_of_atoms": 0.3, "formation_energy_eV_per_atom": -0.872, "structure_is_from": "the Materials Project"}, {"formula": "LaAs", "space_group": "Fm-3m", "share_of_atoms": 0.2, "formation_energy_eV_per_atom": -1.838, "structure_is_from": "the Materials Project"}, {"formula": "RhGa", "space_group": "Pm-3m", "share_of_atoms": 0.2, "formation_energy_eV_per_atom": -0.727, "structure_is_from": "the Materials Project"}], "energy_above_that_mixture_meV_per_atom": 75}, "structure": {"origin_choice": 2, "cell": {"a": 4.201, "c": 10.493}, "sites": [["La", "2c", 0.25, 0.25, 0.2514], ["Rh", "2a", 0.75, 0.25, 0], ["Rh", "2c", 0.25, 0.25, 0.6352], ["Ga", "2b", 0.75, 0.25, 0.5], ["As", "2c", 0.25, 0.25, 0.8677]], "relaxed_in": "r²SCAN", "before_relaxation": {"source": "a calculated one from the Open Quantum Materials Database", "space_group": "P4/nmm", "origin_choice": 2, "cell": {"a": 4.222, "c": 10.576}, "sites": [["La", "2c", 0.25, 0.25, 0.2509], ["Rh", "2a", 0.75, 0.25, 0], ["Rh", "2c", 0.25, 0.25, 0.6365], ["Ga", "2b", 0.75, 0.25, 0.5], ["As", "2c", 0.25, 0.25, 0.868]]}}, "notes_on_the_results": {"notes": ["Through its 4 As, La shares edges with 4 La and 4 Rh, and corners with 4 La (La–As–La 134°) and 12 Rh. Through its 4 As, Rh1 shares edges with 4 La and 4 Rh, and corners with 8 La and 8 Rh (Rh–As–Rh 113 to 123°). Through its 1 As, Rh2 shares corners with 4 La and 4 Rh (Rh–As–Rh 123°). That count leaves out Ga.", "The formation energy is relative to double hcp La, fcc Rh, α-Ga and black As (not its usual form).", "No lower state came from starting with parallel or opposed spins."]}, "run_times": {"relaxation_and_ground_state": ["The learned potential PET-MAD, first guess at the structure, which DFT may not use (10 atoms): 17 s on 4 vCPUs (AMD EPYC).", "r²SCAN single point, 9 runs (10 atoms): from 9 s (200 k-points, light settings) to 25 s (196 k-points, spin-polarised, light settings) on 4 vCPUs (AMD EPYC), summing to 2.4 min.", "r²SCAN single point, 3 runs (20 atoms, spin-polarised, light settings): from 17 s (100 k-points) to 20 s (98 k-points) on 16 vCPUs (AMD EPYC), summing to 56 s.", "r²SCAN relaxation (10 atoms, 196 k-points, 6 steps): 23 s on 4 vCPUs (AMD EPYC).", "r²SCAN relaxation (10 atoms, 486 k-points, 5 steps): 11 s on 16 vCPUs (AMD EPYC).", "r²SCAN single point with band energies (10 atoms, 256 k-points, bands at 126 k-points): 9 s on 16 vCPUs (AMD EPYC).", "Together these used 33 vCPU-minutes."]}}